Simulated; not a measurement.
{"formula": "Sb5(PO4)6", "space_group": "P1", "property": "electric field gradients and quadrupole couplings", "method": {"name": "r²SCAN", "program": "dft", "known_error": "In our tests on 74 crystals, none a known magnet or with a U, 83 quadrupole couplings lay typically 10% from the measured ones, but small ones can be far off, and in four salts with nearly degenerate d orbitals Fe's Mössbauer splittings were mostly 1.6 to 3 times too large."}, "notes": ["The gradients are for atoms at rest. Vzz is the tensor's principal value of largest size. A coupling is the size of eQVzz/h, for the isotope's tabulated quadrupole moment Q (Stone, IAEA, INDC(NDS)-0833, 2021). A site's number counts its element's sites in the structure's order.", "Spin–orbit coupling is left out, which can move the gradients at and beside Sb. In our tests it moved some heavy elements' by next to nothing, and Bi's in Bi₂Se₃ by over half.", "The gradients are those of the magnetic state, whose order, uneven filling of the orbitals or slight distortion can give a site a gradient or an asymmetry that the structure's symmetry forbids. Where it makes a site's atoms differ, the largest is given. An NQR line leaves out the hyperfine field of that order, which would split it.", "The remaining notes are on the crystal's structure and ground state.", "r²SCAN can choose the wrong magnetic order, or give one to a crystal that really has none."], "caution": "Some of these results are doubtful; see the notes after them.", "values": {"sites": {"Sb1": {"Vzz_1e21_V_per_m2": -3.44, "asymmetry": 0.34, "Vzz_axis": "at 53° to its shortest bond (to O)", "isotope": "121Sb", "quadrupole_coupling_size_MHz": 45.1, "highest_NQR_line_MHz": 13.2}, "Sb2": {"Vzz_1e21_V_per_m2": -32.8, "asymmetry": 0.43, "Vzz_axis": "at 34° to its shortest bond (to O)", "isotope": "121Sb", "quadrupole_coupling_size_MHz": 430, "highest_NQR_line_MHz": 125}, "Sb3": {"Vzz_1e21_V_per_m2": 3.58, "asymmetry": 0.69, "Vzz_axis": "towards a neighbouring O", "isotope": "121Sb", "quadrupole_coupling_size_MHz": 47.0, "highest_NQR_line_MHz": 13.1}, "Sb4": {"Vzz_1e21_V_per_m2": -34.1, "asymmetry": 0.43, "Vzz_axis": "at 50° to its shortest bond (to O)", "isotope": "121Sb", "quadrupole_coupling_size_MHz": 448, "highest_NQR_line_MHz": 130}, "Sb5": {"Vzz_1e21_V_per_m2": -27.6, "asymmetry": 0.22, "Vzz_axis": "at 26° to its shortest bond (to O)", "isotope": "121Sb", "quadrupole_coupling_size_MHz": 362, "highest_NQR_line_MHz": 108}, "P1": {"Vzz_1e21_V_per_m2": 2.88, "asymmetry": 0.56}, "P2": {"Vzz_1e21_V_per_m2": -3.0, "asymmetry": 0.49}, "P3": {"Vzz_1e21_V_per_m2": -3.04, "asymmetry": 0.66}, "P4": {"Vzz_1e21_V_per_m2": -2.21, "asymmetry": 0.8}, "P5": {"Vzz_1e21_V_per_m2": 2.69, "asymmetry": 0.54}, "P6": {"Vzz_1e21_V_per_m2": -2.94, "asymmetry": 0.71}, "O1": {"Vzz_1e21_V_per_m2": 14.6, "asymmetry": 0.21, "isotope": "17O", "quadrupole_coupling_size_MHz": 9.03, "highest_NQR_line_MHz": 2.69}, "O2": {"Vzz_1e21_V_per_m2": 12.3, "asymmetry": 0.4, "isotope": "17O", "quadrupole_coupling_size_MHz": 7.61, "highest_NQR_line_MHz": 2.22}, "O3": {"Vzz_1e21_V_per_m2": 9.35, "asymmetry": 0.6, "isotope": "17O", "quadrupole_coupling_size_MHz": 5.79, "highest_NQR_line_MHz": 1.63}, "O4": {"Vzz_1e21_V_per_m2": 13.1, "asymmetry": 0.06, "isotope": "17O", "quadrupole_coupling_size_MHz": 8.13, "highest_NQR_line_MHz": 2.44}, "O5": {"Vzz_1e21_V_per_m2": 12.2, "asymmetry": 0.42, "isotope": "17O", "quadrupole_coupling_size_MHz": 7.56, "highest_NQR_line_MHz": 2.2}, "O6": {"Vzz_1e21_V_per_m2": 11.4, "asymmetry": 0.45, "isotope": "17O", "quadrupole_coupling_size_MHz": 7.08, "highest_NQR_line_MHz": 2.05}, "O7": {"Vzz_1e21_V_per_m2": 13.4, "asymmetry": 0.42, "isotope": "17O", "quadrupole_coupling_size_MHz": 8.31, "highest_NQR_line_MHz": 2.42}, "O8": {"Vzz_1e21_V_per_m2": 14.8, "asymmetry": 0.08, "isotope": "17O", "quadrupole_coupling_size_MHz": 9.16, "highest_NQR_line_MHz": 2.75}, "O9": {"Vzz_1e21_V_per_m2": 14.8, "asymmetry": 0.19, "isotope": "17O", "quadrupole_coupling_size_MHz": 9.16, "highest_NQR_line_MHz": 2.73}, "O10": {"Vzz_1e21_V_per_m2": 11.5, "asymmetry": 0.44, "isotope": "17O", "quadrupole_coupling_size_MHz": 7.11, "highest_NQR_line_MHz": 2.06}, "O11": {"Vzz_1e21_V_per_m2": 9.01, "asymmetry": 0.19, "isotope": "17O", "quadrupole_coupling_size_MHz": 5.58, "highest_NQR_line_MHz": 1.66}, "O12": {"Vzz_1e21_V_per_m2": 12.9, "asymmetry": 0.48, "isotope": "17O", "quadrupole_coupling_size_MHz": 7.97, "highest_NQR_line_MHz": 2.3}, "O13": {"Vzz_1e21_V_per_m2": 10.6, "asymmetry": 0.29, "isotope": "17O", "quadrupole_coupling_size_MHz": 6.53, "highest_NQR_line_MHz": 1.93}, "O14": {"Vzz_1e21_V_per_m2": 13.4, "asymmetry": 0.46, "isotope": "17O", "quadrupole_coupling_size_MHz": 8.32, "highest_NQR_line_MHz": 2.41}, "O15": {"Vzz_1e21_V_per_m2": 9.4, "asymmetry": 0.75, "isotope": "17O", "quadrupole_coupling_size_MHz": 5.82, "highest_NQR_line_MHz": 1.61}, "O16": {"Vzz_1e21_V_per_m2": 13.0, "asymmetry": 0.2, "isotope": "17O", "quadrupole_coupling_size_MHz": 8.03, "highest_NQR_line_MHz": 2.39}, "O17": {"Vzz_1e21_V_per_m2": 10.3, "asymmetry": 0.68, "isotope": "17O", "quadrupole_coupling_size_MHz": 6.37, "highest_NQR_line_MHz": 1.78}, "O18": {"Vzz_1e21_V_per_m2": 11.0, "asymmetry": 0.45, "isotope": "17O", "quadrupole_coupling_size_MHz": 6.8, "highest_NQR_line_MHz": 1.97}, "O19": {"Vzz_1e21_V_per_m2": 12.6, "asymmetry": 0.15, "isotope": "17O", "quadrupole_coupling_size_MHz": 7.79, "highest_NQR_line_MHz": 2.33}, "O20": {"Vzz_1e21_V_per_m2": 10.3, "asymmetry": 0.72, "isotope": "17O", "quadrupole_coupling_size_MHz": 6.38, "highest_NQR_line_MHz": 1.77}, "O21": {"Vzz_1e21_V_per_m2": 9.26, "asymmetry": 0.13, "isotope": "17O", "quadrupole_coupling_size_MHz": 5.73, "highest_NQR_line_MHz": 1.71}, "O22": {"Vzz_1e21_V_per_m2": 11.2, "asymmetry": 0.3, "isotope": "17O", "quadrupole_coupling_size_MHz": 6.91, "highest_NQR_line_MHz": 2.04}, "O23": {"Vzz_1e21_V_per_m2": 9.25, "asymmetry": 0.62, "isotope": "17O", "quadrupole_coupling_size_MHz": 5.73, "highest_NQR_line_MHz": 1.61}, "O24": {"Vzz_1e21_V_per_m2": 10.3, "asymmetry": 0.48, "isotope": "17O", "quadrupole_coupling_size_MHz": 6.38, "highest_NQR_line_MHz": 1.84}}}, "structure": {"cell": {"a": 8.507, "b": 8.818, "c": 8.67, "alpha": 103.29, "beta": 110.03, "gamma": 112.33}, "sites": [["Sb", "1a", 0, 0, 0], ["Sb", "1a", 0.0919, 0.5744, 0.0396], ["Sb", "1a", 0.4088, 0.2633, 0.6202], ["Sb", "1a", 0.6214, 0.8332, 0.4377], ["Sb", "1a", 0.766, 0.4227, 0.2605], ["P", "1a", 0.1559, 0.3938, 0.3639], ["P", "1a", 0.3154, 0.3534, 0.9738], ["P", "1a", 0.4332, 0.0523, 0.2452], ["P", "1a", 0.7142, 0.1305, 0.7838], ["P", "1a", 0.8235, 0.5779, 0.6829], ["P", "1a", 0.9674, 0.8877, 0.3501], ["O", "1a", 0.1459, 1.0639, 0.5116], ["O", "1a", 0.1268, 0.1729, 0.8962], ["O", "1a", 0.2335, 0.5348, 0.2958], ["O", "1a", 0.0664, 0.202, 0.2224], ["O", "1a", 0.2683, 0.5075, 0.9802], ["O", "1a", 0.2497, 0.9804, 0.0681], ["O", "1a", 0.3279, 0.4222, 0.5344], ["O", "1a", 0.4196, 0.1622, 0.4002], ["O", "1a", 0.4031, 0.3512, 0.8438], ["O", "1a", 0.4306, 0.8804, 0.2691], ["O", "1a", 0.4655, 0.3974, 0.1581], ["O", "1a", 0.5158, 0.1228, 0.7254], ["O", "1a", 0.6153, 0.1589, 0.2382], ["O", "1a", 0.6732, 0.4696, 0.7375], ["O", "1a", 0.7137, -0.0114, 0.8559], ["O", "1a", 0.7339, 0.4895, 0.479], ["O", "1a", 0.7419, 0.0903, 0.6132], ["O", "1a", 0.792, 0.916, 0.3314], ["O", "1a", 0.8774, 0.3157, 0.9301], ["O", "1a", 0.8617, 0.7725, 0.7402], ["O", "1a", 0.9516, 0.7307, 0.3978], ["O", "1a", 0.9709, 0.8569, 0.1702], ["O", "1a", 1.0045, 0.5695, 0.7793], ["O", "1a", 1.0078, 0.4085, 0.4188]], "relaxed_in": "r²SCAN", "starting_structure": "a calculated one from the Materials Project"}, "ground_state": {"method": "r²SCAN", "program": "dft", "energy_above_hull_meV_per_atom": 65, "magnetic_order": "ferromagnetic", "kind_of_order_is_decided_in_this_method": false}, "notes_on_the_results": {"notes": ["By Löwdin's projections, Sb2's p orbital along the axis of Vzz holds 0.72 electrons, and the two across it 0.47 each on average; Sb4's p orbital along the axis of Vzz holds 0.73 electrons, and the two across it 0.45 each on average; Sb5's p orbital along the axis of Vzz holds 0.72 electrons, and the two across it 0.48 each on average. These counts move charge from anions to cations, so they compare only between sites with like neighbours, and to about 0.03 electron. In our tests such counts followed large changes of a gradient, but not always those of about 10%.", "Where the asymmetry is near 1, Vzz's sign and axis say little.", "The remaining notes are on the crystal's structure and ground state.", "The crystal's relaxation moved far from the starting structure.", "The magnetic order is undecided, since the lowest states are too close to rank with confidence. The spins lie 8.5 Å or more apart and hardly couple, so they would be paramagnetic at all but the lowest temperatures.", "The gap depends on the order: in r²SCAN and on the same k-points, another state, with opposed spins and no net moment, has a gap that is 0.05 eV wider.", "Where a spin is spread over several atoms, as here, the gap in r²SCAN was typically about half of HSE06's in our tests.", "By the formula's charges, its Sb has a partly filled s shell, so in the real crystal those ions may split into two valences, and have no moments. In our tests the lowest forms of BaBiO₃, SrBiO₃ and BiO₂ had two Bi sites and no moments."]}, "run_times": {"this_property": ["r²SCAN single point with electric field gradients (35 atoms, 96 k-points, spin-polarised): 2.4 min on 16 vCPUs (AMD EPYC).", "r²SCAN single point (35 atoms, 96 k-points, spin-polarised): 3.1 min on 16 vCPUs (AMD EPYC).", "Together these used 89 vCPU-minutes."]}}